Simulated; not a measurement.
{"material": "amorphous In₈₇W₁₃ oxide", "nominal_atomic_percent": {"In": 32.28, "O": 62.89, "W": 4.82}, "how_its_cells_were_made": "The learned potential PET-MAD-S 1.6 cooled 6 melts of about 99 atoms (starting temperature 3200 to 3600 K) at 70 to 240 K/ps, with its pressure corrected to DFT's, to 45% of their starting temperature, and then to 300 K in a few ps. VASP, in r²SCAN+rVV10 without spin, then relaxed each glass's atoms and volume at 0 K. Springs kept the hot anions from pairing. So fast a quench leaves more disorder than a real glass has, and the composition may really crystallise or unmix.", "cell": "Number 5 of 5. One cell's values scatter about the glass's.", "atoms_in_the_cell": {"In": 32, "O": 63, "W": 5}, "structure": {"method": "A learned potential's quench, last relaxed in r²SCAN+rVV10 by our DFT code.", "cubic_cell_side_angstrom": 11.062, "positions_angstrom": {"In": [[1.36, 7.15, 10.95], [5.74, 10.84, 8.15], [4.27, 5.23, 9.51], [4.74, 8.4, 10.16], [0.79, 3.54, 3.89], [5.69, 2.94, 3.41], [8.38, 8.46, 5.17], [0.92, 1.93, 6.78], [0.22, 7.27, 3.45], [5.3, 0.29, 0.83], [0.19, 10.99, 3.96], [9.33, 5.18, 10.05], [7.5, 7.45, 8.33], [8.04, 10.33, 10.63], [1.17, 3.96, 10.78], [9.03, 7.65, 1.04], [2.63, 9.26, 2.48], [7.98, 2.43, 6.09], [2.19, 5.55, 6.16], [10.02, 1.88, 9.23], [6.64, 2.71, 9.56], [2.86, 1.79, 2.02], [2.85, 1.7, 9.43], [6.43, 5.71, 5.04], [10.59, 7.39, 8.24], [5.88, 8.59, 2.59], [9.29, 10.75, 7.1], [0.49, 10.47, 0.41], [7.94, 0.11, 3.37], [8.87, 5.11, 3.13], [10.08, 5.13, 6.19], [6.45, 5.6, 0.99]], "O": [[4.61, 6.39, 1.76], [3.26, 6.93, 10.11], [3.07, 3.69, 10.16], [9.39, 10.45, 4.95], [0.77, 3.93, 6.14], [2.06, 5.38, 1.15], [9.11, 8.64, 7.23], [1.84, 8.96, 0.6], [0.46, 6.7, 6.46], [10.29, 3.72, 0.31], [9.34, 11.01, 9.17], [3.53, 4.28, 7.41], [7.1, 10.56, 1.51], [6.73, 4.82, 3.02], [9.03, 7.37, 9.9], [2.52, 4.83, 4.18], [8.34, 4.43, 5.25], [6.99, 9.49, 4.06], [10.96, 6.98, 1.42], [4.79, 1.25, 2.64], [7.3, 1.88, 4.21], [5.23, 4.07, 5.22], [8.54, 5.49, 1.0], [9.01, 7.31, 3.49], [2.55, 0.87, 7.53], [9.82, 3.22, 3.07], [5.8, 4.24, 10.66], [1.14, 2.9, 1.87], [1.04, 1.62, 4.71], [9.84, 0.7, 2.53], [7.31, 7.03, 6.27], [10.78, 5.38, 4.08], [2.8, 9.28, 6.48], [8.07, 2.3, 1.08], [3.78, 6.86, 6.3], [3.87, 9.98, 8.84], [4.01, 9.49, 4.04], [2.47, 7.14, 3.15], [1.19, 8.54, 8.77], [4.53, 9.33, 1.11], [0.37, 5.74, 9.76], [4.32, 1.77, 5.74], [9.66, 9.59, 0.64], [5.51, 9.22, 6.57], [4.83, 2.0, 8.44], [0.91, 9.1, 3.85], [4.0, 3.83, 2.4], [5.29, 7.33, 4.29], [3.52, 1.09, 0.18], [6.65, 9.25, 9.35], [1.62, 0.07, 2.23], [0.86, 2.64, 8.95], [7.31, 0.59, 7.06], [9.83, 1.85, 6.97], [6.54, 3.42, 7.33], [0.48, 10.57, 7.05], [8.56, 3.32, 9.34], [9.2, 5.75, 7.96], [6.45, 0.72, 10.12], [10.63, 1.25, 0.15], [1.46, 10.97, 9.63], [5.78, 6.67, 9.25], [6.92, 7.66, 1.06]], "W": [[3.21, 5.54, 2.49], [4.25, 8.5, 5.58], [9.77, 2.29, 1.47], [1.94, 10.07, 8.05], [4.77, 3.05, 6.79]]}}, "density": {"method": "The volume that VASP's r²SCAN+rVV10 gave after the learned potential's quench.", "known_error": "It was 4% from the measured density (root mean square) in 45 oxide glasses and dense films.", "g_per_cm3": 6.87}, "thermal_conductivity": {"method": "Calculated by the harmonic theory of Allen and Feldman, in r²SCAN+rVV10 without spin, by our plane-wave PAW DFT code. That relaxed the cell's atoms again at its volume, to 0.003 eV/Å, and found its force constants by perturbation theory, at 500 eV and Γ. They were interpolated to 4×4×4 wavevectors, with the long-ranged forces of the Born charges. A mode's diffusivity sums its couplings to the others by the heat flux, and we gave that sum's delta function a Gaussian's standard deviation of 0.98 meV, which is four spacings of the lower half of the modes. The modes have Bose–Einstein statistics, and the structure is frozen at every temperature. Anharmonicity, the long free paths of sound waves, any electrons' heat and a film's interfaces are left out.", "known_error": "It usually reads low, and it failed its check on films. For about 55 bulk oxide glasses at room temperature, it gave a median 0.8 of the measured value, and 0.65 to 1.1 for eight in ten. About a quarter of those were measured as diffusivities, which we multiplied by our own heat capacities. For 19 oxide and nitride films the median was 0.8 too, but that range was 0.5 to 1.6, and it predicted the changes between one laboratory's films no better than assuming none. In–Zn and In–Ga–Zn oxides read 0.45 to 0.75, and no oxide of Hf or Zr could be checked. Other temperatures are nearly unchecked, and the cold values can be much lower still, as Si₃N₄'s was at 100 K.", "at_300_k_w_per_m_k": 0.71, "along_x_y_and_z_at_300_k_w_per_m_k": [0.751, 0.717, 0.662], "by_temperature_w_per_m_k": {"100 K": 0.407, "150 K": 0.528, "200 K": 0.612, "250 K": 0.67, "300 K": 0.71, "400 K": 0.759, "500 K": 0.786, "600 K": 0.801}}, "dielectric_response": {"method": "Perturbation theory in r²SCAN+rVV10 by our DFT code, on a shifted 2×2×2 mesh, with the ions' part from the harmonic modes at Γ. One soft mode can dominate that part in a cell.", "known_error": "These weren't themselves checked against measurements. In 356 oxide cells both constants were a median 2% above those of a method in VASP, whose static constant erred by about 25% against measured oxides. That one was 1.6 to 1.8 times too high for five of nine films with much La or Zr, and only 0.4 to 0.6 of the four highest measured constants, those of Nb₂O₅, SrTa₂O₆, LaLuO₃ and a bismuth borate.", "electronic_dielectric_constant": 4.46, "static_dielectric_constant": 19.0, "mean_born_charges_e": {"In": 3.33, "O": -2.17, "W": 6.06}}, "notes_on_the_results": {"remarks": ["1 of the 6 melts showed Bragg peaks at first, and ended amorphous only when cooled again, faster.", "One melt gave no relaxation. The relaxation stalled."]}, "run_times": ["r²SCAN+rVV10 relaxation, perturbation theory with a field and Allen–Feldman sums in our DFT code (100 atoms): 611 s on 16 vCPUs (AMD EPYC)."]}